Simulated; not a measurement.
{"formula": "Na2NiAlF7", "space_group": "Imma", "property": "lattice thermal conductivity", "of": {"temperature_K": 600}, "method": {"name": "the phonons' Boltzmann equation by relaxation times, with three-phonon and isotope scattering but none by spins, and wave-like tunnelling between branches, on forces from r²SCAN+U", "program": "The DFT code and phono3py 4.13, with our own scripts for the force constants", "known_error": "In our tests near 300 K, some in PBEsol, crystals that were too anharmonic for this method or had imaginary modes came out at 0.3 to 4 times the measured value."}, "notes": ["The crystal is taken as perfectly ordered, and any mixing of its elements on one kind of site, as in a solid solution, would usually lower the conductivity, and greatly if their masses differ widely.", "The forces are those of the antiferromagnetic state that was calculated, at 0 K. Heat that the spins carry is left out, and so is their scattering of phonons. That scattering would lower the lattice's part, above all where the spins are disordered. In our test at 300 K, MnF₂, MnO and MnTe, and NiO and Fe₂O₃ with a U, came out at 0.7 to 1.4 times their measured conductivities, but Cr₂O₃ at 3.4 times.", "An element's sites are numbered in the order in which the structure lists them.", "Wavevectors q are in the reciprocal axes of the conventional cell. After ≡ comes the shortest equivalent one.", "The remaining notes are on the crystal's structure and ground state.", "In our tests on five chlorides and bromides, the gap in r²SCAN with a U was up to 1.5 eV too narrow. We have tested no fluoride, whose gap may be several eV too narrow.", "r²SCAN+U can choose the wrong magnetic order, or give one to a crystal that really has none."], "caution": "Some of these results are doubtful; see the notes after them.", "structure": {"cell": {"a": 7.029, "b": 10.033, "c": 7.324}, "sites": [["Na", "4a", 0, 0, 0], ["Na", "4c", 0.25, 0.25, 0.25], ["Ni", "4d", 0.25, 0.25, 0.75], ["Al", "4b", 0, 0, 0.5], ["F", "4e", 0, 0.25, 0.8735], ["F", "8h", 0, 0.084, 0.2781], ["F", "16j", 0.187, 0.1124, 0.5651]], "relaxed_in": "r²SCAN+U (U = 2.4 eV on Ni)", "starting_structure": "a calculated one from the Materials Project"}, "values": {"conductivity_W_per_m_K": null}, "ground_state": {"method": "r²SCAN+U", "program": "dft", "energy_above_hull_meV_per_atom": 4, "magnetic_order": "antiferromagnetic"}, "notes_on_the_results": {"notes": ["The conductivity isn't settled, since the fitted force constants give imaginary phonons, among them one of 12i cm⁻¹ at the zone-boundary point q = (0, 0, 1) ≡ (0, 1, 0) (in the Brillouin zone of Imma), with 74% of its kinetic energy on F (51% on F3 and 18% on F2), 14% on Na (14% on Na1) and 12% on Al, so the crystal may be unstable at 0 K in this method, though the error from the fit or the k-points can be as large in a soft mode.", "With the imaginary modes simply left out, phono3py gives 1.0 W/(m K) at 600 K, as a mean over directions, with principal values from 0.96 to 1.1. That is by relaxation times and tunnelling, and without four-phonon scattering. It may be far off, and counts as no value. In our test in DFT, five real crystals with modes of up to 110i cm⁻¹ came out at 0.3 to 1.9 times their measured conductivities.", "Its harmonic spectrum, by frozen waves, leaves it unsettled whether any mode is imaginary. The lowest came out at 10i cm⁻¹ at the zone-boundary point q = (0, 0, 1) ≡ (0, 1, 0)."]}, "run_times": {"this_property": ["Drawing of randomly displaced supercells: 2 s on 4 vCPUs (Intel Xeon).", "r²SCAN+U single point, 68 runs (spin-polarised): from 11 s (66 atoms, 4 k-points) to 67 s (110 atoms, 9 k-points) on 16 vCPUs (AMD EPYC), summing to 24 min.", "PBEsol+U single point (22 atoms, 48 k-points, spin-polarised): 25 s on 4 vCPUs (AMD EPYC).", "PBEsol+U single point (22 atoms, 144 k-points, spin-polarised): 12 s on 16 vCPUs (AMD EPYC).", "PBEsol+U relaxation (22 atoms, 48 k-points, spin-polarised, 6 steps): 14 s on 16 vCPUs (AMD EPYC).", "PBEsol+U single point with band energies, 2 runs (22 atoms, 144 k-points, spin-polarised): 14 s (bands at 38 k-points) and 23 s (bands at 77 k-points) on 16 vCPUs (AMD EPYC).", "PBEsol+U DFPT permittivity and Born charges with their ground state (22 atoms, 45 k-points, further k-points of its own for the field's response, spin-polarised): 41 s on 16 vCPUs (AMD EPYC).", "phono3py, harmonic phonons, after a fit of force constants to given forces (22 atoms, 250 q-points): 72 s on 16 vCPUs (AMD EPYC).", "phono3py, phonon Boltzmann transport by relaxation times with three-phonon scattering, after a fit of force constants to given forces (22 atoms, 250 q-points): 2.5 min on 16 vCPUs (AMD EPYC).", "Together these used 7.8 vCPU-hours."]}}